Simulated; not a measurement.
{"formula": "CrMn6P4", "space_group": "P-6m2", "property": "electric field gradients and quadrupole couplings", "method": {"name": "r²SCAN", "program": "our DFT code", "known_error": "In our tests on 74 crystals, none a known magnet or with a U, 83 quadrupole couplings lay typically 10% from the measured ones, but small ones can be far off, and in four salts with nearly degenerate d orbitals Fe's Mössbauer splittings were mostly 1.6 to 3 times too large."}, "notes": ["The gradients are for atoms at rest. Vzz is the tensor's principal value of largest size. A coupling is the size of eQVzz/h, for the isotope's tabulated quadrupole moment Q (Stone, IAEA, INDC(NDS)-0833, 2021). A site's number counts its element's sites in the structure's order.", "The gradients are those of the magnetic state, whose order, uneven filling of the orbitals or slight distortion can give a site a gradient or an asymmetry that the structure's symmetry forbids. Where it makes a site's atoms differ, the largest is given. An NQR line leaves out the hyperfine field of that order, which would split it.", "The remaining notes are on the crystal's structure and ground state.", "r²SCAN puts the magnetic metals Cr, Fe and Co too low in energy beside many of their compounds, so one that has been made can seem unstable, most of all where that element is among its competing phases.", "r²SCAN can give a metal moments that are too large, or that the real one lacks, and can choose the wrong order."], "caution": "Some of these results are doubtful; see the notes after them.", "structure": {"cell": {"a": 6.961, "c": 3.286}, "sites": [["Cr", "1a", 0, 0, 0], ["Mn", "3j", 0.5342, 0.4658, 0], ["Mn", "3k", 0.2013, 0.7987, 0.5], ["P", "1c", "1/3", "2/3", 0], ["P", "3k", 0.8291, 0.1709, 0.5]], "relaxed_in": "r²SCAN", "starting_structure": "a calculated one from the Alexandria database"}, "values": {"sites": {"Cr": {"Vzz_1e21_V_per_m2": 1.62, "asymmetry": 0.0, "isotope": "53Cr", "quadrupole_coupling_size_MHz": 5.87, "highest_NQR_line_MHz": 2.94}, "Mn1": {"Vzz_1e21_V_per_m2": -4.91, "asymmetry": 0.31, "Vzz_axis": "at right angles to c (towards a neighbouring P)", "isotope": "55Mn", "quadrupole_coupling_size_MHz": 39.1, "highest_NQR_line_MHz": 11.5}, "Mn2": {"Vzz_1e21_V_per_m2": -2.08, "asymmetry": 0.21, "Vzz_axis": "at right angles to c", "isotope": "55Mn", "quadrupole_coupling_size_MHz": 16.6, "highest_NQR_line_MHz": 4.93}, "P1": {"Vzz_1e21_V_per_m2": -1.55, "asymmetry": 0.0}, "P2": {"Vzz_1e21_V_per_m2": -2.72, "asymmetry": 0.01}}}, "ground_state": {"method": "r²SCAN", "program": "our DFT code", "energy_above_hull_meV_per_atom": 45, "magnetic_order": "ferromagnetic", "kind_of_order_is_decided_in_this_method": false}, "repeats": [{"of": "a calculation of field gradients", "report": ["Electric field gradients at Mn, by VASP in r²SCAN, for the crystal at rest. Vzz is the tensor's principal value of largest size, in 10²¹ V/m², and η its asymmetry. C_Q is the size of eQVzz/h, for ⁵⁵Mn, which has spin 5/2 and Q = +330 mb. Every atom is held where it was in our DFT code's calculation of the field gradients.", "Mn1: Vzz = −4.82 at right angles to c (towards a neighbouring P) and η = 0.30, so ⁵⁵Mn has C_Q = 38.5 MHz and its highest NQR line at 11.4 MHz.", "Mn2: Vzz = −2.21 at right angles to c and η = 0.34, so ⁵⁵Mn has C_Q = 17.6 MHz and its highest NQR line at 5.18 MHz.", "Of these sites Mn1 counts, since its gradient is the largest.", "Vzz at other sites: Cr +1.59, P1 −1.68, P2 −2.81.", "In our tests in r²SCAN, gradients of over 10²¹ V/m² differed between the two codes by 2.5% in the median, and by 14% or more at one site in ten.", "The number of sites follows from the structure, which the repeat holds, so it isn't checked."]}], "notes_on_the_results": {"notes": ["By Löwdin's projections, Mn1's d orbitals hold 5.83 electrons, and dxy + dx²−y² − (dxz + dyz)/2 − dz² is −0.18, with z along the axis of Vzz; Mn2's d orbitals hold 6.04 electrons, and dxy + dx²−y² − (dxz + dyz)/2 − dz² is −0.02, with z along the axis of Vzz. These counts move charge from anions to cations, so they compare only between sites with like neighbours, and to about 0.03 electron. A positive imbalance makes Vzz more positive, but uneven p orbitals, which aren't counted, often outweigh it.", "At Cr, P1 and P2, a coarser mesh of k-points may change the gradient by up to a quarter, or by 0.04 × 10²¹ V/m² where it is small.", "The remaining notes are on the crystal's structure and ground state.", "The magnetic order is undecided, since the lowest states are too close to rank with confidence."]}, "run_times": {"this_property": ["Our DFT code, r²SCAN single point with electric field gradients (11 atoms, 1,539 k-points, spin-polarised): 41 s on 16 vCPUs (AMD EPYC).", "Our DFT code, r²SCAN single point with electric field gradients (11 atoms, 735 k-points, spin-polarised): 1.8 min on 4 vCPUs (AMD EPYC).", "Our DFT code, r²SCAN single point (11 atoms, 720 k-points, spin-polarised): 68 s on 4 vCPUs (AMD EPYC).", "Together these used 22 vCPU-minutes."]}}